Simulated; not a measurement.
{"formula": "LiEuBO3", "space_group": "C2/m", "property": "Mössbauer parameters", "of": {"nucleus": "151Eu"}, "method": {"name": "r²SCAN", "program": "dft", "known_error": "In our tests its isomer shifts missed 26 measured ones by 1.3 mm/s on average, of a range of 14."}, "notes": ["The parameters are for atoms at rest. Velocities are for the γ ray of 21.54 keV. The coupling is eQVzz, for the ground level's tabulated quadrupole moment Q of +903 mb (Stone, IAEA, INDC(NDS)-0833, 2021).", "The isomer shift is against EuF₃, from the density at the nucleus by a straight line that is fitted to the measured shifts of 26 sites. It spreads the shifts of Eu(II) about half as widely again as they are measured. For Eu(III) it has held only in oxides and a fluoride. Beside Cl and Br, r²SCAN left that ion partly divalent, and its shift 4 mm/s too low. We haven't compared this nucleus's calculated couplings with measured ones.", "Spin–orbit coupling is left out, which can move the gradients at and beside Eu. In our tests it moved some heavy elements' by next to nothing, and Bi's in Bi₂Se₃ by over half.", "The gradients are those of the magnetic state, whose order, uneven filling of the orbitals or slight distortion can give a site a gradient or an asymmetry that the structure's symmetry forbids.", "In a metal, Eu that is really trivalent or of intermediate valence can come out too nearly divalent, with a shift that is several mm/s too low.", "The remaining notes are on the crystal's structure and ground state.", "r²SCAN can make the volume of a compound of divalent Eu 5% too small.", "r²SCAN can choose the wrong magnetic order in a metal."], "caution": "The crystal's structure or ground state is in some doubt; see the notes after the results.", "values": {"sites": {"Eu": {"isomer_shift_mm_per_s": -13.3, "quadrupole_coupling_mm_per_s": 21.93, "Vzz_1e21_V_per_m2": 17.4, "asymmetry": 0.39, "Vzz_axis": "towards a neighbouring B"}}}, "structure": {"cell": {"a": 8.89, "b": 5.21, "c": 5.719, "beta": 99.64}, "sites": [["Li", "2a", 0, 0, 0], ["Li", "2c", 0, 0, 0.5], ["Eu", "4i", 0.3344, 0, 0.2613], ["B", "4i", 0.332, 0, 0.7492], ["O", "4i", 0.1956, 0, 0.8356], ["O", "8j", 0.0997, 0.2722, 0.2995]], "relaxed_in": "r²SCAN", "starting_structure": "a calculated one, made by putting other elements into a structure from the Materials Project or the Crystallography Open Database and relaxing it with the learned potential PET-OMat"}, "ground_state": {"method": "r²SCAN", "program": "dft", "energy_above_hull_meV_per_atom": 39, "magnetic_order": "ferromagnetic", "kind_of_order_is_decided_in_this_method": false}, "notes_on_the_results": {"notes": ["No hyperfine field is given, since in our tests at Eu and Gd its contact part was 3 to 8 times the whole measured field.", "The remaining notes are on the crystal's structure and ground state.", "The crystal lies 39 meV per atom above another structure of this formula, one built by analogy with a form of LiSrBO₃, in space group P2_1/c.", "Going by its formulas, the lowest mixture of competing phases holds more trivalent Eu than the crystal does. r²SCAN binds that ion too weakly, and so puts the crystal too low against that mixture.", "The magnetic order is undecided, since the lowest states are too close to rank with confidence.", "The gap depends on the order: in r²SCAN and on the same k-points, another state, with opposed spins and no net moment, has a gap of 0.25 eV.", "r²SCAN puts europium's filled 4f states too high, which often closes a gap, and then makes its magnetic order unreliable. In that functional the crystal's electrons nearly fill whole bands, so the real one may well be a semiconductor."]}, "run_times": {"this_property": ["r²SCAN single point with electric field gradients, 2 runs (12 atoms, spin-polarised): 37 s (675 k-points) and 39 s (1,470 k-points) on 16 vCPUs."]}}